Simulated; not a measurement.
{"formula": "YZrSn", "space_group": "P4/nmm", "property": "magnetic moments under pressure", "method": {"name": "r²SCAN, from cells of slightly less and more volume with the shape and atoms relaxed, at 0 K", "program": "dft", "known_error": "In our tests of r²SCAN on three strongly magnetic metals, the net moment's fall with pressure was within 12% of the measured one in two of them, but three times too small in YFe₂, and in 29 crystals whose d ln m/d ln V was 1 or more, another meta-GGA found no magnetic order in half, and typically differed by a factor of two in the rest."}, "notes": ["The values leave out spin–orbit coupling."], "caution": "The crystal's structure or ground state is in some doubt; see the notes after the results.", "structure": {"origin_choice": 2, "cell": {"a": 4.377, "c": 8.235}, "sites": [["Y", "2c", 0.25, 0.25, 0.3399], ["Zr", "2a", 0.75, 0.25, 0], ["Sn", "2c", 0.25, 0.25, 0.7337]], "relaxed_in": "r²SCAN", "starting_structure": "a calculated one from the Alexandria database"}, "values": {"log_moment_slope_with_log_volume": 0.25, "hydrostatic_bulk_modulus_GPa": 78.3}, "ground_state": {"method": "r²SCAN", "program": "dft", "energy_above_hull_meV_per_atom": 0, "magnetic_order": "ferromagnetic", "kind_of_order_is_decided_in_this_method": false}, "notes_on_the_results": {"notes": ["With 2% less and more volume (steps of 0.02 in ln V), and the shape and atoms relaxed, in the same magnetic order, the pressure changes by +1.63 and −1.50 GPa, which is a bulk modulus of 78.3 GPa. Each 1% of volume changes a by 0.35% and c by 0.31%.", "The integral of the spin density's size, which is 0.08 μB per atom, changes by −0.77% when squeezed and by +0.24% when stretched, so d ln m/d ln V is 0.25. The net moment changes by −0.001 and 0.000 μB per formula unit.", "The remaining notes are on the crystal's structure and ground state.", "The magnetic order is undecided, since the lowest states are too close to rank with confidence. DFT often gives a metal weak moments that the real one lacks, so this one's may not be real."]}, "run_times": {"this_property": ["r²SCAN relaxation in a fixed cell, 5 runs (6 atoms, 512 k-points, spin-polarised): from 12 s (1 step) to 21 s (3 steps) on 16 vCPUs (AMD EPYC), summing to 76 s."]}}